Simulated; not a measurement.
{"formula": "Bi2NiPtO6", "space_group": "R3", "property": "dielectric response", "method": {"name": "r²SCAN+U (U = 2.4 eV on Ni) finite displacements for the vibrations and the Born charges, by forces and Berry phases, and HSE06 perturbation theory for the electronic permittivity, at 0 K, in its magnetic order and averaged over that order's domains", "program": "dft", "known_error": "In our tests of this method on magnetic insulators in which HSE06 gave a value, most of them with a U, the electronic permittivity was typically 5% from the measured one (12 crystals, whose mean errors reached 10%), and the static one typically 7% (15, many measured at room temperature, whose mean errors reached 21%)."}, "notes": ["Perturbation theory here doesn't take r²SCAN with spin, so the electronic permittivity is HSE06's, on the same structure.", "r²SCAN can greatly overstate the polar distortion of a salt of Pb or Bi, and the frequencies and the static permittivity may then be well off.", "The indices and the reflectance, at normal incidence, hold well below the gap and above the vibrations, and the polarisability is by Clausius and Mossotti's relation. A single permittivity is a mean over directions, and the single index and the reflectance follow from the mean electronic permittivity. The principal indices are listed lowest first, and the birefringence is their spread.", "Tensors have x along a and y in the plane of a and b, and a Born tensor is that of the atom at its site's listed position, with a row for each direction of the field. An element's sites are numbered in the structure's order.", "The listed frequencies are harmonic, at Γ and transverse, with each degenerate set given once. Stability away from Γ wasn't calculated.", "The static permittivity is for a cell that keeps its shape, so it leaves out any part from a piezoelectric strain.", "The values leave out spin–orbit coupling.", "The remaining notes are on the crystal's structure and ground state.", "In our tests on oxides of divalent Mn or Ni, the gap in r²SCAN with a U was mostly too narrow, by up to 1.8 eV.", "r²SCAN+U can choose the wrong magnetic order, or give one to a crystal that really has none."], "values": {"static_permittivity": 33.1, "electronic_permittivity": 6.58, "ionic_permittivity": 26.5, "refractive_index": 2.57, "principal_refractive_indices": [2.517, 2.59, 2.59], "birefringence": 0.073, "reflectance_below_the_gap": 0.193, "electronic_polarisability_Å3_per_formula_unit": 19.5, "static_permittivity_tensor": [[38.6, 0, 0], [0, 38.6, 0], [0, 0, 22.1]], "electronic_permittivity_tensor": [[6.71, 0, 0], [0, 6.71, 0], [0, 0, 6.33]], "born_charges_e": [{"site": "Bi1", "mean": 4.57, "tensor": [[5.0, 0.47, 0], [-0.47, 5.0, 0], [0, 0, 3.72]]}, {"site": "Bi2", "mean": 4.71, "tensor": [[4.61, -0.22, 0], [0.22, 4.61, 0], [0, 0, 4.89]]}, {"site": "Ni", "mean": 2.48, "tensor": [[2.48, -0.36, 0], [0.36, 2.48, 0], [0, 0, 2.47]]}, {"site": "Pt", "mean": 2.61, "tensor": [[2.66, 0.09, 0], [-0.09, 2.66, 0], [0, 0, 2.51]]}, {"site": "O1", "mean": -2.4, "tensor": [[-2.36, -0.12, 0.76], [-0.04, -2.68, -0.02], [0.88, -0.42, -2.16]]}, {"site": "O2", "mean": -2.39, "tensor": [[-3.0, -0.1, 0.04], [-0.19, -1.8, 0.51], [0.08, 0.49, -2.37]]}], "infrared_active_frequencies_cm-1": [80, 108, 130, 135, 228, 230, 237, 271, 316, 323, 353, 356, 386, 453, 529, 538, 594, 631], "permittivity_that_each_adds": [13.1, 0.25, 3.46, 2.72, 0.86, 0.46, 1.09, 0.85, 0.36, 0.0, 0.6, 1.0, 0.62, 0.0, 0.63, 0.37, 0.14, 0.0], "other_optical_frequencies_cm-1": [], "highest_polar_longitudinal_frequency_cm-1": 632}, "structure": {"cell": {"a": 5.645, "c": 13.647}, "sites": [["Bi", "3a", 0, 0, 0], ["Bi", "3a", 0, 0, 0.4953], ["Ni", "3a", 0, 0, 0.2259], ["Pt", "3a", 0, 0, 0.7185], ["O", "9b", 0.097, 0.3536, 0.791], ["O", "9b", 0.0997, 0.7386, 0.2922]], "relaxed_in": "r²SCAN+U (U = 2.4 eV on Ni)", "starting_structure": "a calculated one from the Alexandria database"}, "ground_state": {"method": "r²SCAN+U", "program": "dft", "energy_above_hull_meV_per_atom": 49, "magnetic_order": "antiferromagnetic"}, "notes_on_the_results": {"notes": ["Of the 26.5 that the ions add to the mean permittivity, 13.1 comes from the vibration at 80 cm⁻¹ (kinetic energy 76% Bi, 12% Pt and 11% O), 3.46 from that at 130 cm⁻¹ (64% Bi and 20% Pt) and 2.72 from that at 135 cm⁻¹ (49% Bi, 30% Pt and 13% O). The polar vibrations' mean frequency, weighted by what each adds and taken over inverse squares, is 103 cm⁻¹.", "The lowest optical vibration's kinetic energy is 76% Bi, 12% Pt and 11% O, and the highest one's 100% O.", "For comparison, the crystal was relaxed again and calculated wholly in PBEsol, with a U of 6.2 eV on Ni. Its volume there is 1.2% smaller. Its gap on the k-mesh is then 1.30 eV. That gives a mean electronic permittivity of 8.31 and a static one of 30.6, with the lowest vibration at 88 cm⁻¹. That relaxation, and any run in PBEsol with phonons or Berry phases, count in this record's times, but not in its values."]}, "run_times": {"this_property": ["r²SCAN+U finite-difference Γ-point phonons with their ground state (20 atoms, 75 k-points, spin-polarised): 23 min on 16 vCPUs (Intel Xeon).", "r²SCAN+U single point with Berry-phase polarisation, 61 runs (20 atoms, 108 k-points, spin-polarised): 22 s to 2.2 min each on 16 vCPUs, summing to 54 min.", "HSE06 single point (20 atoms, 24 k-points, spin-polarised): 1.9 min on 16 vCPUs (Intel Xeon).", "HSE06 DFPT permittivity and Born charges with their ground state (20 atoms, 24 k-points, further k-points of its own for the field's response, spin-polarised): 17 min on 32 vCPUs (Intel Xeon).", "PBEsol+U single point (20 atoms, 32 k-points, spin-polarised): 25 s on 4 vCPUs (Intel Xeon).", "PBEsol+U single point (20 atoms, 168 k-points, spin-polarised): 48 s on 16 vCPUs (Intel Xeon).", "PBEsol+U relaxation (20 atoms, 32 k-points, spin-polarised, 6 steps): 20 s on 16 vCPUs (Intel Xeon).", "PBEsol+U single point with band energies, 2 runs (20 atoms, 168 k-points, spin-polarised): 53 s (bands at 37 k-points) and 78 s (bands at 134 k-points) on 16 vCPUs (Intel Xeon).", "PBEsol+U DFPT Γ-point phonons, permittivity and Born charges with their ground state (20 atoms, 108 k-points, further k-points of its own for the field's response, spin-polarised): 8.1 min on 16 vCPUs (AMD EPYC).", "Together these used 33 vCPU-hours."]}}